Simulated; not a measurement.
{"formula": "NaF", "space_group": "Fm-3m", "property": "the optical frequencies, with the atoms that move in each", "method": {"name": "lattice dynamics at Γ, starting from the crystal as relaxed in BEEF-vdW", "program": "VASP 6.6.1", "run_in": "BEEF-vdW", "as_run": ["VASP calculated the vibrations at Γ from displacements in BEEF-vdW, for the relaxed crystal."], "in_general": "The harmonic frequencies at the zone centre of the primitive cell are calculated in the ground state's own method and magnetic order, for a metal or an insulator. They leave out the longitudinal shift, anharmonicity and the rest of the zone, so they can't show that a crystal is stable. Against 15 or more crystals' measurements, r²SCAN's and HSE06's highest frequency was typically 2 or 3% off, more if soft. Our DFT code gives the force constants, or VASP the forces on displaced atoms, from which our own scripts take them. The scripts impose the crystal's symmetry and the acoustic sum rule, and find the modes."}, "notes": ["VASP calculated the vibrations at Γ from displacements in BEEF-vdW, for the relaxed crystal."], "structure": {"cell": {"a": 4.731}, "sites": [["Na", "4a", 0, 0, 0], ["F", "4b", 0.5, 0.5, 0.5]], "relaxed_in": "BEEF-vdW", "starting_structure": "a measured one from the Crystallography Open Database"}, "values": {"lowest_optical_vibration_at_Γ_in_cm⁻¹": 224, "highest_vibration_at_Γ_without_the_longitudinal_shift_in_cm⁻¹": 224}, "notes_on_the_results": {"notes": ["Optical vibrations at Γ in cm⁻¹: 224 (×3). Its kinetic energy is 55% F and 45% Na. In a polar crystal these are the transverse frequencies.", "Each element's frequency in cm⁻¹, if one of its atoms moved in every primitive cell, all in step, with the other atoms held, as a root mean square over sites and directions: Na 151 and F 166. That leaves out the forces between an atom and its own copies, the nearest 3.3 Å away, so an atom that moved alone could be far faster. The root mean square of all the frequencies at Γ, with the three acoustic ones as zero, is 158 cm⁻¹."]}, "run_times": {"this_calculation": ["VASP, BEEF-vdW forces in one displaced cell for Γ phonons, 4 runs (2 atoms, 7×7×7 k-mesh): 13 to 19 s each on 16 vCPUs (AMD EPYC), summing to 65 s."]}}